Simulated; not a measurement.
{"formula": "CaO", "space_group": "P6_3/mmc", "property": "band gap under pressure", "method": {"name": "r²SCAN, from cells of slightly less and more volume with the shape and atoms relaxed, at 0 K", "program": "dft", "known_error": "In our tests of r²SCAN on nine mostly stiff crystals without moments, the gap's dE/d ln V was on average 1.0 eV from the measured one and its dE/dP 7 meV per GPa, though a soft crystal's error per GPa can be many times that."}, "notes": ["The remaining notes are on the crystal's structure and ground state.", "The gap in r²SCAN is typically 20 to 30% too narrow, by our tests."], "structure": {"cell": {"a": 3.981, "c": 4.77}, "sites": [["Ca", "2c", "1/3", "2/3", 0.25], ["O", "2d", "1/3", "2/3", 0.75]], "relaxed_in": "r²SCAN", "starting_structure": "a calculated one from the Alexandria database"}, "values": {"gap_slope_with_pressure_meV_per_GPa": 41.1, "gap_slope_with_log_volume_eV": -3.85, "least_direct_gap_slope_with_log_volume_eV": -3.85, "hydrostatic_bulk_modulus_GPa": 93.7}, "measured": ["Measured on CaO (rocksalt, Fm-3m): bulk modulus 105.9 GPa.", "Measured on CaO (rock salt, Fm-3m): bulk modulus 112.5 GPa (298 K, adiabatic, from single-crystal elastic constants, ultrasonic pulse).", "Measured on CaO (Fm-3m): bulk modulus 112.5 GPa (adiabatic)."], "ground_state": {"method": "r²SCAN", "program": "dft", "energy_above_hull_meV_per_atom": 101, "band_gap_eV": 3.63, "magnetic_order": "none"}, "notes_on_the_results": {"notes": ["With 2% less and more volume (steps of 0.02 in ln V), and the shape and atoms relaxed, the pressure changes by +1.95 and −1.79 GPa, which is a bulk modulus of 93.7 GPa. Each 1% of volume changes a by 0.36% and c by 0.28%.", "The r²SCAN gap changes by +77 meV when squeezed and by −76 meV when stretched, so dE/d ln V is −3.85 eV and dE/dP is 41.1 meV per GPa.", "The gap stays direct, so the least direct gap has nearly the same slope.", "The remaining notes are on the crystal's structure and ground state.", "The crystal lies 101 meV per atom above another structure of this formula, a measured one (COD 9006712) in space group Fm-3m."]}, "run_times": {"this_property": ["r²SCAN relaxation in a fixed cell, 5 runs (4 atoms, 800 k-points, 1 step): 8 to 10 s each on 4 vCPUs (Intel Xeon), summing to 46 s.", "r²SCAN single point with band energies, 3 runs (4 atoms, 180 k-points): from 6 s (bands at 48 k-points) to 6 s (bands at 52 k-points) on 4 vCPUs (Intel Xeon), summing to 18 s.", "Together these used 4.3 vCPU-minutes."]}}